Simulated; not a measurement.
{"formula": "KYbSe2", "space_group": "R-3m", "property": "relaxed structure and formation energy", "method": {"name": "r²SCAN+rVV10", "program": "our DFT code", "known_error": "On compounds with a large volume per atom in our tests, it missed measured formation enthalpies by 0.06 eV per atom and volumes by 1.7% on average."}, "notes": ["A learned potential took the relaxation's first steps, and DFT finished it. No distortion of lower symmetry was looked for, except any that an order of spins or orbitals brings, so the crystal may be unstable against one.", "The values with spin–orbit coupling rest on a further run, with no atom moved and the spins started along c. All the others leave it out. In our tests on six compounds, our DFT code and VASP differed by 0.01 eV per atom on average in the coupling's effect on the formation energy.", "The hull is built from a list of measured and predicted phases of these elements, in the same method. Most of those were relaxed by a learned potential and then loosely by DFT, which in a few left the potential's cell as it was.", "The states at the Fermi level are averaged over about 0.1 eV.", "The formation energy is relative to bcc K, fcc Yb and trigonal Se.", "r²SCAN binds trivalent Yb too weakly, by about 0.6 eV for each Yb atom beyond its usual error, and divalent YbCl₂ by 0.4, in our tests against measurement. It also puts Yb's filled 4f levels too high, which narrows the gap of a compound of divalent Yb or closes it.", "r²SCAN+rVV10 can give a metal moments that are too large, or that the real one lacks, and can choose the wrong order."], "caution": "Some of these results are doubtful; see the notes after them.", "values": {"formation_energy_eV_per_atom": -1.828, "energy_above_hull_meV_per_atom": 0, "cohesive_energy_eV_per_atom": 3.97, "band_gap_eV": 0.0, "states_at_fermi_level_per_eV_per_atom": 0.76, "unenhanced_sommerfeld_coefficient_mJ_per_K2_per_mol_of_atoms": 1.8, "density_g_per_cm3": 5.48, "volume_Å3_per_atom": 28.05, "magnetic_order": "antiferromagnetic", "kind_of_order_is_decided_in_this_method": true, "net_moment_μB_per_formula_unit": 0.0, "formation_energy_with_spin_orbit_eV_per_atom": -1.848, "band_gap_with_spin_orbit_eV": 0.0, "states_at_fermi_level_with_spin_orbit_per_eV_per_atom": 0.85, "dimensions_of_bonding": 3, "is_polar": false, "nearest_neighbours_Å": {"Yb–Se": 2.85, "K–Se": 3.27}, "neighbours": {"K": "6 Se at 3.27 Å [KSe₆ octahedron, angles 79 to 101°]", "Yb": "6 Se at 2.85 Å [YbSe₆ octahedron, angles 86 to 94°]", "Se": "3 Yb at 2.85 Å and 3 K at 3.27 Å"}, "lowest_mixture_of_other_formulas": [{"formula": "KYb3Se4", "space_group": "P6_3/mmc", "share_of_atoms": 0.667, "formation_energy_eV_per_atom": -2.138, "structure_is_by_analogy": true}, {"formula": "K2Se2", "space_group": "P-62m", "share_of_atoms": 0.333, "formation_energy_eV_per_atom": -1.11, "structure_is_from": "the Materials Project"}], "energy_above_that_mixture_meV_per_atom": -32}, "measured": ["Measured at an unlisted temperature: a = 4.111 Å and c = 22.697 Å (Gray et al., Zeitschrift für Kristallographie - New Crystal Structures 218, 20, 2003; COD 8100307). The relaxed volume is 1.3% larger. In the measured cell, the relaxed fractional coordinates put every atom within 0.01 Å of its measured place.", "The measured magnetic order is antiferromagnetic, in a 120° pattern, by neutron diffraction, on coaligned single crystals, at low temperature (Scheie et al., arXiv:2109.11527, 2021).", "The measured Néel temperature is 0.29 K, by heat capacity and neutron diffraction, on a single crystal (Scheie et al., Nature Physics, 2023).", "A real order can be non-collinear, or repeat over a longer distance than any of the few arrangements that are calculated.", "Measured: volume 27.68 Å³/atom (293 K, diffraction)."], "structure": {"cell": {"a": 4.158, "c": 22.481}, "sites": [["K", "3a", 0, 0, 0], ["Yb", "3b", 0, 0, 0.5], ["Se", "6c", 0, 0, 0.2346]], "relaxed_in": "r²SCAN+rVV10", "before_relaxation": {"source": "a measured one from the Crystallography Open Database", "space_group": "R-3m", "cell": {"a": 4.111, "c": 22.697}, "sites": [["K", "3a", 0, 0, 0], ["Yb", "3b", 0, 0, 0.5], ["Se", "6c", 0, 0, 0.2347]]}}, "notes_on_the_results": {"notes": ["Through its 6 Se, Yb shares edges with 6 Yb. That count leaves out K.", "Another structure of this formula, one built by analogy with a form of CsYbSe₂, in space group P6_3/mmc, lies 5 meV per atom above the crystal, which counts as a tie, and has nearly the same volume.", "The relaxed crystal is itself among the listed phases, one from the Materials Project, and the Materials Project or the COD lists a sample in its space group.", "With an open 4f shell on Yb, the crystal may really have a gap: in our tests r²SCAN left none in NaYbS₂, to which HSE06 gave 2.2 eV."]}, "run_times": {"relaxation_and_ground_state": ["Our DFT code, r²SCAN+rVV10 single point, 9 runs: from 7 s (4 atoms, 400 k-points, light settings) to 37 s (4 atoms, 196 k-points, spin-polarised, light settings) on 4 vCPUs, summing to 4.2 min.", "Our DFT code, r²SCAN+rVV10 single point, 6 runs (spin-polarised): from 18 s (8 atoms, 100 k-points, light settings) to 1.9 min (8 atoms, 1,024 k-points) on 16 vCPUs (AMD EPYC), summing to 4.0 min.", "Our DFT code, r²SCAN+rVV10 relaxation, 2 runs (4 atoms, spin-polarised): 55 s (392 k-points, 6 steps) and 1.8 min (2,048 k-points, 4 steps) on 16 vCPUs (AMD EPYC).", "Our DFT code, r²SCAN+rVV10 single point with band energies (8 atoms, 1,024 k-points, bands at 282 k-points, spin-polarised): 2.2 min on 16 vCPUs (AMD EPYC).", "Our DFT code, r²SCAN+rVV10 single point with density of states (8 atoms, 80 k-points, 640-point k-mesh for the density of states, spin-polarised): 34 s on 16 vCPUs (AMD EPYC).", "Our DFT code, r²SCAN+rVV10+SOC single point with density of states (8 atoms, 80 k-points, 640-point k-mesh for the density of states): 3.0 min on 16 vCPUs (AMD EPYC).", "Together these used 3.6 vCPU-hours."]}}